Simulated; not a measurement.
{"property": "core-level binding energies and their shifts (XPS)", "surface": "bare RuAl(110)", "species": "GaEt3 (triethylgallium), adsorbed whole. Its Ga is bonded to 1 Al and 2 Ru of the surface; 2 of its C are each bonded to 1 Ru of the surface; 3 of its H are each bonded to 1 Ru of the surface.", "structure_from": "r²SCAN+rVV10 in our DFT code relaxed it, after a search with a learned potential. It's the lowest structure found in which the adsorbate stays whole, but the search also met a lower product of a reaction. In that functional it lies at -2.44 eV from the clean slab and the free adsorbate.", "series": ["Core levels after adsorption of compounds of Ga on bare RuAl(110), changing the ligands", "Core levels after adsorption of GaEt3 on bare silicides and aluminides, changing the compound"], "slab": "The slab was cut from the bulk crystal, with 4 atomic layers. The lowest 2 are held at the bulk's places. Here its cell has 32 Ru, 32 Al, Ga, 6 C and 15 H in all, on 1.00 nm², which makes 1.00 of the added species per nm².", "definition": "A binding energy is the energy that takes one electron out of that atom's core shell, with the other electrons relaxed and the nuclei held, as in the main line of an X-ray photoelectron spectrum (XPS). It counts from the Fermi level. For a shift from a gas, the clean face's work function is added. A shift is this line less the other, so that a positive one is a higher binding energy. Its initial-state part is the change in the depth of the shell's Kohn–Sham level without a hole, and its final-state part is the rest, which is negative where the hole is better screened. Satellites, multiplets and vibrations are left out.", "method": "Plane-wave PAW DFT in VASP 6.6.1, in r²SCAN, RPBE and PBEsol, all on that one structure, with a cutoff of 450 eV, real-space projectors, Gaussian smearing of 0.15 eV, a Γ-centred 3×3 mesh, and the Coulomb kernel cut off across the vacuum. The PAW files are Ru, Al_GW, Ga_d, C and H. Each energy is the difference of two self-consistent total energies, with and without the hole (ΔSCF). The hole is spherical and has no spin, and the rest of the core is frozen. The runs have no spin. The electron goes to the Fermi level. Our own classical correction, for a charge and its mirror image with the calculated dipole, takes out the repulsion of the hole's periodic images. Charges are Bader's, from critic2, and count the hole's own. They're only a rough guide to a shift, since a hole makes its atom's basin swell, and the border between two atoms of one element moves easily. So a species' gain of Bader electrons overstates what the hole draws from the slab, most of all where its atom is bonded to the surface. A bond here is a distance within about 0.4 Å of the sum of two covalent radii.", "scale": "The calculation gives only differences, so each functional is made to match one measured line of each element, which no shift depends on: Ga 2p3/2 at 1116.4 eV from the Fermi level in gallium (as given by the X-Ray Data Booklet); C 1s at 290.84 eV in CH4 gas (as given by Wang and Chong, 2025); Ru 3d5/2 at 280 eV from the Fermi level in ruthenium (as given by the X-Ray Data Booklet); Al 2p3/2 at 72.7 eV from the Fermi level in aluminium (as given by Preobrajenski et al., 2021).", "known_errors": "Our lab check was on faces of metals, clean and with atoms or small molecules. r²SCAN missed 19 measured shifts of the substrate's own top atoms by 0.07 eV on average, or 20% of their mean size (RPBE by 0.06 eV and PBEsol by 0.06 eV), and by 0.1 at most, and had the right sign in 15 of the 15 of 0.2 eV or more. It missed 34 binding energies by 0.20 eV on average, or 0.05% (RPBE by 0.26 eV and PBEsol by 0.27 eV), and by 0.7 at most. In a change of those from one species or surface to another it missed by 0.29 eV, or 23% of the changes' mean size. That met our own marks. It had no case like this one, with such a species on this sort of substrate, so these values' errors may be larger. The scale of Ga, Ru and Al is set in a metallic crystal, and carries over to other materials less well. On such scales r²SCAN's binding energies of gases were off from measurements by -0.1 to +0.1 eV for Sn, -1.2 to -0.3 eV for Ti, -1.1 to -0.3 eV for Cr, +0.3 to +0.4 eV for Fe and +0.2 to +0.9 eV for Co (at most 0.3%), and no other element was tested. A distance between such a line and another element's has that error too, and shifts between like compounds should be surer. On the molecules by which we chose the PAW files, r²SCAN's shifts differed on average from those of all-electron PySCF, whose whole core relaxes, by 0.04 eV for Ga (2%; 4 molecules; 0.29 eV in the final-state part alone), 0.05 eV for C (1%; 10 molecules; 0.03 eV in the final-state part alone), 0.34 eV for Ru (5%; 3 molecules; 0.07 eV in the final-state part alone) and 0.15 eV for Al (6%; 6 molecules; 0.09 eV in the final-state part alone). In tests on Al, Cu or Ru, a line moved by 0.02 eV on average and 0.07 at most with the holes twice as far apart, at the same coverage (6 holes, in PBEsol); by 0.01 eV on average and 0.02 at most with a finer k-mesh (6 holes, in PBEsol); by 0.04 eV on average and 0.14 at most with a cutoff of 600 eV and exact projectors (6 holes, in r²SCAN). At the top of a tall species the holes' distance moved one by 0.11 eV. No thicker slab of a metal was tested. No shift of a surface species from a free molecule was checked against measurements, and such a one also has the error of the face's vacuum level. The lines are for this coverage, and include the field of the species in the other cells. In three PBEsol tests outside metals, a quarter of the coverage moved a line by 0.14 to 0.37 eV, or 14 to 27% of the species' change to the vacuum level. A line also depends on its structure: bonds 0.02 Å shorter moved one molecule's Hf 4f by 0.22 eV.", "doubts_on_the_structure": ["It counts as whole, but has 1 Ga–C bond stretched by over 18%, and so has gone part of the way to a reaction."], "substrate": {"about": "Its own lines are of a hole in a supercell of 128 atoms of the bulk crystal, at the slab's calculated lattice. The scales' crystals have lattices of their own, so even a pure metal's line can differ a little from the one that sets its scale.", "binding_energy_eV": {"Ru 3d5/2": {"r²SCAN": 278.67, "RPBE": 278.71, "PBEsol": 278.68}, "Al 2p3/2": {"r²SCAN": 71.62, "RPBE": 71.71, "PBEsol": 71.67}}, "clean_face's_work_function_eV": {"r²SCAN": 4.75, "RPBE": 4.58, "PBEsol": 4.8}, "work_function_with_the_species_in_r²SCAN_eV": 3.97}, "lines": [{"line": "Ga 2p3/2", "atom": "Ga1", "which_is": "Ga in GaEt3, bonded to 2 C, and to 2 Ru and Al of the surface", "atoms_like_it_with_itself": 1, "bond_lengths_ang": {"C": [2.0, 2.02], "surface Ru": [2.53, 2.67], "surface Al": [2.64]}, "height_over_the_clean_face's_outermost_heavy_atom_ang": 2.1, "binding_energy_eV": {"r²SCAN": 1116.15, "RPBE": 1116.13, "PBEsol": 1116.11}, "shifts": [{"from": "free GaEt3's Ga bonded to 3 C", "eV": {"r²SCAN": -1.87, "RPBE": -1.9, "PBEsol": -1.75}, "initial-state_part_in_r²SCAN_eV": 0.81, "final-state_part_in_r²SCAN_eV": -2.68}], "in_r²SCAN": {"bader_charge_without_and_with_the_hole_e": [0.81, 0.83], "species'_gain_of_bader_electrons_with_the_hole": 0.86, "correction_for_the_hole's_images_already_included_eV": -0.01}}, {"line": "C 1s", "atom": "C2", "which_is": "C in GaEt3, bonded to 2 H and C, and to Ru of the surface", "atoms_like_it_with_itself": 1, "bond_lengths_ang": {"H": [1.1, 1.12], "C": [1.52], "surface Ru": [2.28]}, "height_over_the_clean_face's_outermost_heavy_atom_ang": 2.3, "binding_energy_eV": {"r²SCAN": 283.79, "RPBE": 283.86, "PBEsol": 283.96}, "shifts": [{"from": "free GaEt3's C bonded to 2 H, C and Ga", "eV": {"r²SCAN": -0.95, "RPBE": -1.01, "PBEsol": -0.85}, "initial-state_part_in_r²SCAN_eV": 1.69, "final-state_part_in_r²SCAN_eV": -2.64}], "in_r²SCAN": {"bader_charge_without_and_with_the_hole_e": [-0.26, -1.09], "species'_gain_of_bader_electrons_with_the_hole": 0.68, "correction_for_the_hole's_images_already_included_eV": -0.02}}, {"line": "C 1s", "atom": "C3", "which_is": "C in GaEt3, bonded to 2 H, C and Ga, and to Ru of the surface", "atoms_like_it_with_itself": 1, "bond_lengths_ang": {"H": [1.09, 1.13], "C": [1.53], "Ga": [2.02], "surface Ru": [2.6]}, "height_over_the_clean_face's_outermost_heavy_atom_ang": 2.7, "binding_energy_eV": {"r²SCAN": 283.55, "RPBE": 283.61, "PBEsol": 283.71}, "shifts": [{"from": "free GaEt3's C bonded to 2 H, C and Ga", "eV": {"r²SCAN": -1.19, "RPBE": -1.25, "PBEsol": -1.1}, "initial-state_part_in_r²SCAN_eV": 1.32, "final-state_part_in_r²SCAN_eV": -2.51}], "in_r²SCAN": {"bader_charge_without_and_with_the_hole_e": [-0.41, -1.17], "species'_gain_of_bader_electrons_with_the_hole": 0.58, "correction_for_the_hole's_images_already_included_eV": -0.04}}, {"line": "C 1s", "atom": "C4", "which_is": "C in GaEt3, bonded to 2 H, C and Ga", "atoms_like_it_with_itself": 1, "bond_lengths_ang": {"H": [1.1, 1.1], "C": [1.52], "Ga": [2.0]}, "height_over_the_clean_face's_outermost_heavy_atom_ang": 3.4, "binding_energy_eV": {"r²SCAN": 283.69, "RPBE": 283.75, "PBEsol": 283.82}, "shifts": [{"from": "free GaEt3's C bonded to 2 H, C and Ga", "eV": {"r²SCAN": -1.05, "RPBE": -1.12, "PBEsol": -0.99}, "initial-state_part_in_r²SCAN_eV": 0.98, "final-state_part_in_r²SCAN_eV": -2.03}], "in_r²SCAN": {"bader_charge_without_and_with_the_hole_e": [-0.31, -1.17], "species'_gain_of_bader_electrons_with_the_hole": 0.62, "correction_for_the_hole's_images_already_included_eV": -0.07}}, {"line": "C 1s", "atom": "C5", "which_is": "C in GaEt3, bonded to 3 H and C", "atoms_like_it_with_itself": 1, "bond_lengths_ang": {"H": [1.09, 1.1, 1.13], "C": [1.52]}, "height_over_the_clean_face's_outermost_heavy_atom_ang": 2.7, "binding_energy_eV": {"r²SCAN": 284.41, "RPBE": 284.41, "PBEsol": 284.42}, "shifts": [{"from": "free GaEt3's C bonded to 3 H and C", "eV": {"r²SCAN": -1.17, "RPBE": -1.28, "PBEsol": -1.13}, "initial-state_part_in_r²SCAN_eV": 1.51, "final-state_part_in_r²SCAN_eV": -2.68}], "in_r²SCAN": {"bader_charge_without_and_with_the_hole_e": [-0.02, -1.08], "species'_gain_of_bader_electrons_with_the_hole": 0.55, "correction_for_the_hole's_images_already_included_eV": -0.03}}, {"line": "C 1s", "atom": "C6", "which_is": "C in GaEt3, bonded to 3 H and C", "atoms_like_it_with_itself": 2, "bond_lengths_ang": {"H": [1.09, 1.1, 1.1], "C": [1.53]}, "height_over_the_clean_face's_outermost_heavy_atom_ang": 3.4, "binding_energy_eV": {"r²SCAN": 284.55, "RPBE": 284.59, "PBEsol": 284.55}, "shifts": [{"from": "free GaEt3's C bonded to 3 H and C", "eV": {"r²SCAN": -1.02, "RPBE": -1.11, "PBEsol": -0.99}, "initial-state_part_in_r²SCAN_eV": 1.01, "final-state_part_in_r²SCAN_eV": -2.03}], "in_r²SCAN": {"bader_charge_without_and_with_the_hole_e": [0.07, -1.08], "species'_gain_of_bader_electrons_with_the_hole": 0.52, "range_of_the_like_atoms'_initial-state_shifts_from_this_one_eV": [0.0, 0.27], "correction_for_the_hole's_images_already_included_eV": -0.08}}, {"line": "Ru 3d5/2", "atom": "Ru7", "which_is": "surface Ru bonded to H, 6 Al and 4 Ru, and to C and Ga of the species", "atoms_like_it_with_itself": 1, "bond_lengths_ang": {"H": [2.03], "Al": [2.56, 2.6, 2.6, 2.61, 2.67, 2.68], "Ru": [2.92, 3.09, 3.09, 3.12], "species C": [2.6], "species Ga": [2.67]}, "height_over_the_clean_face's_outermost_heavy_atom_ang": 0.2, "binding_energy_eV": {"r²SCAN": 278.8, "RPBE": 278.82, "PBEsol": 278.81}, "shifts": [{"from": "the substrate's own line", "eV": {"r²SCAN": 0.13, "RPBE": 0.11, "PBEsol": 0.13}, "initial-state_part_in_r²SCAN_eV": 0.23, "final-state_part_in_r²SCAN_eV": -0.1}], "in_r²SCAN": {"bader_charge_without_and_with_the_hole_e": [-1.58, -1.42], "correction_for_the_hole's_images_already_included_eV": 0.0}}, {"line": "Al 2p3/2", "atom": "Al8", "which_is": "surface Al bonded to 6 Ru and 4 Al, and to Ga of the species", "atoms_like_it_with_itself": 1, "bond_lengths_ang": {"Ru": [2.48, 2.5, 2.58, 2.6, 2.61, 2.63], "Al": [2.84, 2.9, 2.95, 3.0], "species Ga": [2.64]}, "height_over_the_clean_face's_outermost_heavy_atom_ang": -0.1, "binding_energy_eV": {"r²SCAN": 71.78, "RPBE": 71.88, "PBEsol": 71.88}, "shifts": [{"from": "the substrate's own line", "eV": {"r²SCAN": 0.16, "RPBE": 0.18, "PBEsol": 0.21}, "initial-state_part_in_r²SCAN_eV": 0.32, "final-state_part_in_r²SCAN_eV": -0.16}], "in_r²SCAN": {"bader_charge_without_and_with_the_hole_e": [1.81, 0.29], "correction_for_the_hole's_images_already_included_eV": 0.0}}, {"line": "Ru 3d5/2", "atom": "Ru9", "which_is": "surface Ru bonded to H, 6 Al and 4 Ru", "atoms_like_it_with_itself": 2, "bond_lengths_ang": {"H": [2.02], "Al": [2.56, 2.57, 2.57, 2.59, 2.6, 2.61], "Ru": [2.89, 3.02, 3.02, 3.02]}, "height_over_the_clean_face's_outermost_heavy_atom_ang": 0.1, "binding_energy_eV": {"r²SCAN": 278.56, "RPBE": 278.6, "PBEsol": 278.6}, "shifts": [{"from": "the substrate's own line", "eV": {"r²SCAN": -0.11, "RPBE": -0.11, "PBEsol": -0.09}, "initial-state_part_in_r²SCAN_eV": 0.0, "final-state_part_in_r²SCAN_eV": -0.11}], "in_r²SCAN": {"bader_charge_without_and_with_the_hole_e": [-1.7, -1.53], "range_of_the_like_atoms'_initial-state_shifts_from_this_one_eV": [0.0, 0.07], "correction_for_the_hole's_images_already_included_eV": 0.0}}, {"line": "Ru 3d5/2", "atom": "Ru10", "which_is": "surface Ru bonded to 6 Al and 4 Ru, and to C and Ga of the species", "atoms_like_it_with_itself": 1, "bond_lengths_ang": {"Al": [2.58, 2.58, 2.58, 2.63, 2.67, 2.72], "Ru": [2.89, 3.09, 3.1, 3.12], "species C": [2.28], "species Ga": [2.53]}, "height_over_the_clean_face's_outermost_heavy_atom_ang": 0.2, "binding_energy_eV": {"r²SCAN": 278.93, "RPBE": 278.95, "PBEsol": 278.92}, "shifts": [{"from": "the substrate's own line", "eV": {"r²SCAN": 0.27, "RPBE": 0.24, "PBEsol": 0.24}, "initial-state_part_in_r²SCAN_eV": 0.26, "final-state_part_in_r²SCAN_eV": 0.01}], "in_r²SCAN": {"bader_charge_without_and_with_the_hole_e": [-1.49, -1.4], "correction_for_the_hole's_images_already_included_eV": 0.0}}], "agreement_of_the_functionals": {"shifts_whose_sign_they_agree_on": 9, "shifts_whose_sign_they_disagree_on": 0, "other_shifts_within_0.1_eV_of_zero_in_one_or_more": 1, "their_mean_span": "0.10 eV, or 12% of the shifts' mean size"}, "clean_face's_top_atoms'_binding_energies_in_r²SCAN_eV": ["Ru bonded to 6 Al and 4 Ru, 0.0 Å deep: 278.53", "Al bonded to 6 Ru and 4 Al, 0.0 Å deep: 71.71", "Al bonded to 8 Ru and 6 Al, 2.1 Å deep: 71.68", "Ru bonded to 8 Al and 6 Ru, 2.1 Å deep: 278.81"], "structure": {"about": "In Å, with z along the outward normal. The atoms with lines are numbered, and the rest of the species and the slab's nearest atoms follow.", "cell_ang": [[11.907, 0.0, 0.0], [-5.954, 8.42, 0.0], [0.0, 0.0, 21.0]], "atoms": ["Ga1 0.00 0.00 0.00", "C2 -2.00 1.28 0.20", "C3 1.56 1.12 0.61", "C4 -0.31 -1.55 1.23", "C5 -3.36 0.72 0.60", "C6 1.20 2.46 1.25", "Ru7 1.66 0.72 -1.96", "Al8 0.11 -1.36 -2.26", "Ru9 -4.32 0.74 -2.08", "Ru10 -1.43 0.75 -1.95", "H -3.71 1.13 1.56", "H -4.18 1.04 -0.10", "H -3.37 -0.36 0.67", "H -1.35 1.11 1.09", "H -2.04 2.38 0.22", "C -1.23 -2.69 0.79", "H -0.82 -3.15 -0.15", "H -1.25 -3.52 1.51", "H -2.26 -2.37 0.62", "H -0.68 -1.13 2.17", "H 0.69 -1.94 1.43", "H 0.57 3.07 0.59", "H 0.65 2.31 2.18", "H 2.09 3.05 1.47", "H 2.10 0.46 1.30", "H 2.37 1.32 -0.16", "Ru -1.35 -3.50 -2.10", "Ru -1.37 -1.35 -4.25", "Ru 1.62 -1.36 -4.24", "Al -5.84 -1.32 -2.14", "Al 3.11 -1.38 -2.14", "Al -2.86 0.74 -4.20", "Al -5.82 2.83 -2.14", "Al -2.85 -1.39 -2.20", "Al -2.85 2.89 -2.20", "Al 0.12 2.80 -2.19", "Ru 1.62 -3.47 -2.18", "Al 3.08 2.88 -2.17", "Al -5.81 0.74 -4.23", "Al 3.07 0.74 -4.23", "Al 0.14 0.74 -4.17", "Al 0.11 -3.47 -4.24", "Ru 4.57 0.76 -2.19", "Ru -4.35 -1.37 -4.25", "Ru -4.35 2.85 -4.25", "Ru -1.36 2.83 -4.24", "Ru 1.61 2.85 -4.24", "Ru -4.39 -3.45 -2.17", "Ru 4.62 -3.46 -2.15"]}, "run_times": ["the ground state of a slab in VASP, in PBEsol and then RPBE and then r²SCAN (86 atoms): 841 s on 16 vCPUs (Intel Xeon).", "a core hole of a slab in VASP, in PBEsol and then RPBE and then r²SCAN, 10 runs (86 atoms): 736 to 1,638 s each on 16 vCPUs (AMD EPYC, Intel Xeon)."]}